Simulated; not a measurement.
{"formula": "Bi2Te3", "space_group": "R-3m", "property": "the elastic constants, and the bulk, shear and Young's moduli", "method": {"name": "small strains, starting from the crystal as relaxed in vdW-DF-cx", "program": "VASP 6.6.1", "run_in": "vdW-DF-cx", "as_run": ["VASP strained the relaxed crystal, in vdW-DF-cx."], "by_quantity": ["bulk modulus: vdW-DF-cx, Hill's mean"], "in_general": "The cell is strained slightly along each independent direction, its atoms are relaxed, and the elastic constants are read from the stresses, in the ground state's own method and magnetic order. The moduli are Hill's means for a dense polycrystal at 0 K. They say how a perfect crystal gives at first, and nothing of when it yields or breaks. Our DFT code, VASP or ABINIT gives the forces and stresses, and our own scripts fit the constants to them. Outside our DFT code they also relax the atoms, and they correct VASP's stress for its cutoff."}, "notes": ["VASP strained the relaxed crystal, in vdW-DF-cx."], "caution": "Some of these results are doubtful; see the notes after them.", "structure": {"cell": {"a": 4.386, "c": 30.832}, "sites": [["Bi", "6c", 0, 0, 0.3993], ["Te", "3a", 0, 0, 0], ["Te", "6c", 0, 0, 0.2112]], "relaxed_in": "vdW-DF-cx", "starting_structure": "a measured one from the Crystallography Open Database"}, "values": {"bulk_modulus_in_GPa": 32, "shear_modulus_in_GPa": 20, "Young's_modulus_in_GPa": 50}, "notes_on_the_results": {"notes": ["Elastic constants in GPa (atoms relaxed under strains of about 1%, x along a and y in the plane of a and b): C₁₁ = 69.3, C₁₂ = 17.3, C₁₃ = 21.4, C₃₃ = 36.7, C₄₄ = 27.3, C₁₄ = −14.5.", "A polycrystal, by Hill's mean: bulk modulus 31.6 GPa, shear modulus 20.2 GPa, Young's modulus 50.1 GPa, Poisson's ratio 0.24. The crystal is so anisotropic that the mean is only a rough guide, since Reuss's and Voigt's bounds put the shear modulus between 16.7 and 23.8 GPa."]}, "run_times": {"this_calculation": ["The learned potential PET-OMat, finite-difference Hessian to precondition DFT's relaxation, 5 runs (5 atoms): 8 to 9 s each on 4 vCPUs (AMD EPYC), summing to 43 s.", "VASP, vdW-DF-cx relaxation in a fixed cell for the elastic constants, 5 runs (5 atoms, 16×16×16 k-mesh): from 7.3 min (2 steps) to 59 min (3 steps) on 16 vCPUs, summing to 3.2 h.", "VASP, vdW-DF-cx single point for the elastic constants (5 atoms, 16×16×16 k-mesh): 5.5 min on 16 vCPUs (Intel Xeon).", "Together these used 52 vCPU-hours."]}}